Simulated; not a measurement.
{"formula": "Cs2PuO2Cl4", "space_group": "C2/m", "property": "magnetic ordering temperature, exchange couplings and magnons", "method": {"name": "r²SCAN+U (U = 1 eV on Pu) fit to collinear orders' energies, with a classical Monte Carlo", "program": "The DFT code and UppASD 6.0.2", "known_error": "Our tests had too few crystals with such spins to give its error."}, "notes": ["These values belong to the calculated collinear order, which may well not be the real one, and another order would have others.", "The couplings are from the energies of collinear orders, with the relaxed crystal held. 14 runs were made, in cells of up to 36 atoms. The k-meshes have 9 to 24 points.", "The Curie–Weiss temperature is much rougher than an ordering temperature, and can have the wrong sign where couplings compete.", "With the same couplings, quantum spins S would have mean-field and Curie–Weiss temperatures (S + 1)/S times as large as these classical ones.", "With a U the couplings and magnons may still be too strong. Classical spins order too low, which can hide that in the temperature.", "The remaining notes are on the crystal's structure and ground state.", "r²SCAN+U can choose the wrong magnetic order, or give one to a crystal that really has none."], "caution": "Some of these results are doubtful; see the notes after them.", "structure": {"cell": {"a": 11.962, "b": 7.774, "c": 5.85, "beta": 97.57}, "sites": [["Cs", "4i", 0.3406, 0, 0.6928], ["Pu", "2a", 0, 0, 0], ["O", "4i", 0.1099, 0, 0.2261], ["Cl", "8j", 0.1022, 0.2502, 0.7895]], "relaxed_in": "r²SCAN+U (U = 1 eV on Pu)", "starting_structure": "a measured one from the Crystallography Open Database"}, "values": {"curie_temperature_K": null}, "ground_state": {"method": "r²SCAN+U", "program": "dft", "energy_above_hull_meV_per_atom": 0, "magnetic_order": "ferromagnetic", "kind_of_order_is_decided_in_this_method": false}, "notes_on_the_results": {"notes": ["Because of the f moments of Pu, none of the figures below is given as a value.", "They are fitted to E = −Σ J e·e over pairs of unit vectors, so a positive J favours parallel spins. There are 4 couplings, out to 8.7 Å, which take in those of longer bonds. The fit misses the energies by 0.00 meV per spin, where those energies span 0.04 meV per spin. The spins are Pu 2.0 μB, by the orders' net moments. Spin–orbit coupling is left out, and the functional describes the f moments of Pu badly, so what follows may be far from the truth.", "The chief couplings in meV, each with the first atom's number of such neighbours: Pu–Pu −0.01 (2 at 5.85 Å), 0.00 (4 at 7.13 Å), +0.01 (2 at 7.77 Å), 0.00 (4 at 8.71 Å).", "All of one atom's couplings add up to: Pu −0.03 meV.", "Cooled in UppASD, the model ends in another collinear order, 0.04 meV per spin below this order. In that state the Pu–Pu pairs at 5.85 Å that are parallel in this order have a mean cosine of −1.00, and the Pu–Pu pairs at 7.13 Å that are parallel in this order have a mean cosine of −1.00.", "In a classical Monte Carlo (UppASD) the cooled state orders at 0.14 K, against 0.19 K in mean field. That state isn't the collinear order that was calculated. The Curie–Weiss temperature is −0.11 K.", "The remaining notes are on the crystal's structure and ground state.", "The ground state's moments on plutonium are the spins alone, without the orbital moments that spin–orbit coupling brings. The real moments on plutonium, and their order, may be quite different, or they may vanish.", "The magnetic order is undecided, since the lowest states are too close to rank with confidence.", "The gap depends on the order: in r²SCAN+U and on the same k-points, another state, with opposed spins and no net moment, has a gap that is 0.08 eV wider."]}, "run_times": {"this_property": ["r²SCAN+U single point, 8 runs (spin-polarised): from 18 s (18 atoms, 24 k-points) to 71 s (36 atoms, 12 k-points) on 16 vCPUs (AMD EPYC), summing to 5.3 min.", "r²SCAN+U single point, 6 runs (18 atoms, spin-polarised): from 41 s to 82 s (both of those: 18 k-points) on 4 vCPUs (AMD EPYC), summing to 5.8 min.", "UppASD, classical Heisenberg Monte Carlo temperature scan with the model's ground state (1 spin and 6 couplings per cell, supercells of some thousands of spins): 32 s on 16 vCPUs (AMD EPYC).", "Together these used 1.9 vCPU-hours."]}}